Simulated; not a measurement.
{"formula": "Cu2MnSnS4", "space_group": "I-42m", "property": "shifts of the vibrations at Γ with pressure", "method": {"name": "harmonic modes at Γ, from force constants by displacements in r²SCAN, in cells with 2% less and more volume, with the shape and atoms relaxed, in the same magnetic order", "program": "The DFT code, with our own scripts for the modes and their slopes", "known_error": "We haven't tested a magnet's slopes against measurement, but in 14 insulators without moments, half of 62 measured slopes, all under 10 cm⁻¹ per GPa, were met within 0.4."}, "notes": ["A Grüneisen parameter is −d ln ν/d ln V, and a slope is that times the frequency over the bulk modulus, both at zero pressure and 0 K.", "In our tests, two codes' Grüneisen parameters differed by up to 0.15 for lines above 170 cm⁻¹, and mostly by up to 0.4 for those from 90 to 150, and none under 90 was compared. For a line near 90 cm⁻¹ that pressure softens fast, they were −5.9 and −4.4.", "Polar modes are taken at their transverse frequencies.", "The magnetic order lowers the symmetry, and so splits some lines. Their means are given.", "The values leave out spin–orbit coupling.", "The remaining notes are on the crystal's structure and ground state.", "r²SCAN can choose the wrong magnetic order, or give one to a crystal that really has none."], "caution": "The crystal's structure or ground state is in some doubt; see the notes after the results.", "structure": {"cell": {"a": 5.485, "c": 10.806}, "sites": [["Cu", "4d", 0, 0.5, 0.25], ["Mn", "2a", 0, 0, 0], ["Sn", "2b", 0, 0, 0.5], ["S", "8i", 0.2482, 0.2482, 0.1349]], "relaxed_in": "r²SCAN", "starting_structure": "a calculated one from the Materials Project"}, "values": {"highest_mode_slope_cm-1_per_GPa": 6.4, "highest_mode_gruneisen_parameter": 1.37, "least_gruneisen_parameter_of_modes_from_50_cm-1": -1.4, "modes": [{"frequency_cm-1": 72, "symmetry": "E", "allowed_in": "Raman and infrared", "gruneisen_parameter": -1.4, "slope_cm-1_per_GPa": -1.4, "kinetic_energy_and_motion": "Cu 47%, Mn 18%, S 18%"}, {"frequency_cm-1": 76, "symmetry": "B1", "allowed_in": "Raman", "gruneisen_parameter": 0.2, "slope_cm-1_per_GPa": 0.2, "kinetic_energy_and_motion": "Cu 91%"}, {"frequency_cm-1": 97, "symmetry": "E", "allowed_in": "Raman and infrared", "gruneisen_parameter": 0.4, "slope_cm-1_per_GPa": 0.5, "kinetic_energy_and_motion": "Cu 59%, Sn 17%"}, {"frequency_cm-1": 97, "symmetry": "B2", "allowed_in": "Raman and infrared", "gruneisen_parameter": -0.2, "slope_cm-1_per_GPa": -0.3, "kinetic_energy_and_motion": "Mn 45%, Sn 38%, S 17%"}, {"frequency_cm-1": 145, "symmetry": "B2", "allowed_in": "Raman and infrared", "gruneisen_parameter": 2.3, "slope_cm-1_per_GPa": 4.5, "kinetic_energy_and_motion": "Cu 69%"}, {"frequency_cm-1": 161, "symmetry": "E", "allowed_in": "Raman and infrared", "gruneisen_parameter": 1.6, "slope_cm-1_per_GPa": 3.6, "kinetic_energy_and_motion": "Cu 39%, Mn 33%, Sn 20%"}, {"frequency_cm-1": 234, "symmetry": "E", "allowed_in": "Raman and infrared", "gruneisen_parameter": 2.67, "slope_cm-1_per_GPa": 8.6, "kinetic_energy_and_motion": "S 73%, Cu 22%; stretches Cu–S"}, {"frequency_cm-1": 273, "symmetry": "A2", "allowed_in": "neither Raman nor infrared", "gruneisen_parameter": 1.81, "slope_cm-1_per_GPa": 6.8, "kinetic_energy_and_motion": "S 100%; stretches Cu–S"}, {"frequency_cm-1": 280, "symmetry": "A1", "allowed_in": "Raman", "gruneisen_parameter": 1.24, "slope_cm-1_per_GPa": 4.8, "kinetic_energy_and_motion": "S 100%; stretches Mn–S"}, {"frequency_cm-1": 285, "symmetry": "B1", "allowed_in": "Raman", "gruneisen_parameter": 1.9, "slope_cm-1_per_GPa": 7.5, "kinetic_energy_and_motion": "S 91%; stretches Cu–S"}, {"frequency_cm-1": 288, "symmetry": "B2", "allowed_in": "Raman and infrared", "gruneisen_parameter": 1.54, "slope_cm-1_per_GPa": 6.1, "kinetic_energy_and_motion": "S 60%, Mn 28%; stretches Mn–S"}, {"frequency_cm-1": 290, "symmetry": "E", "allowed_in": "Raman and infrared", "gruneisen_parameter": 2.02, "slope_cm-1_per_GPa": 8.1, "kinetic_energy_and_motion": "S 75%, Mn 23%; stretches Mn–S"}, {"frequency_cm-1": 309, "symmetry": "A1", "allowed_in": "Raman", "gruneisen_parameter": 1.36, "slope_cm-1_per_GPa": 5.8, "kinetic_energy_and_motion": "S 100%"}, {"frequency_cm-1": 329, "symmetry": "E", "allowed_in": "Raman and infrared", "gruneisen_parameter": 1.29, "slope_cm-1_per_GPa": 5.9, "kinetic_energy_and_motion": "S 83%, Sn 17%"}, {"frequency_cm-1": 340, "symmetry": "B2", "allowed_in": "Raman and infrared", "gruneisen_parameter": 1.37, "slope_cm-1_per_GPa": 6.4, "kinetic_energy_and_motion": "S 84%"}], "bulk_modulus_GPa": 72, "percent_change_of_axes_for_1_percent_of_volume": {"a": 0.33, "c": 0.35}}, "ground_state": {"method": "r²SCAN", "program": "dft", "energy_above_hull_meV_per_atom": 8, "magnetic_order": "antiferromagnetic"}, "notes_on_the_results": {"notes": ["A separate calculation of its harmonic spectrum, by frozen waves, found no imaginary mode at its own wavevectors.", "The remaining notes are on the crystal's structure and ground state.", "Without a U, the gap in r²SCAN of a compound with moments on an open d shell can be several times too narrow."]}, "run_times": {"this_property": ["r²SCAN relaxation in a fixed cell, 7 runs (16 atoms, 120 k-points, spin-polarised): from 32 s (3 steps) to 76 s (1 step) on 16 vCPUs, summing to 6.3 min.", "r²SCAN finite-difference Γ-point phonons with their ground state, 3 runs (16 atoms, 120 k-points, spin-polarised): 11 to 21 min each on 16 vCPUs (Intel Xeon), summing to 50 min.", "Together these used 15 vCPU-hours."]}}